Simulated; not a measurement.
{"material": "amorphous Si₇₆Al₁₈La₆ oxynitride with 38% N", "family": "silicate glasses and oxynitrides", "design": {"base": "Si", "second": "La", "second_percent": 6, "third": "Al", "third_percent": 18, "fourth": null, "fourth_percent": 0, "nitrogen": 38}, "nominal_atomic_percent": {"Al": 6.98, "La": 2.33, "N": 23.27, "O": 37.97, "Si": 29.46}, "method": "One cell of this glass, which learned potentials quenched from the melt and DFT then relaxed. One cell's values scatter about the glass's. Springs kept the hot anions from pairing. So fast a quench leaves more disorder than a real glass has, and the composition may really crystallise or unmix. VASP then calculated the cells in r²SCAN+rVV10 at one k-point, without spin. A cell counts as relaxed if no force is over 0.15 eV/Å. A learned potential proposes how the ions follow a strain or a field, and directions in which it slides are pinned. That can leave one cell's modulus a fifth too high. The moduli are Voigt's averages, an upper bound. Neighbours are counted within 1.32 times the cation's usual distance to its three nearest anions, and their means are over the cations. The mean bond length averages each kind of bond's median. The formation energy is from the elements' crystals and molecules, whose runs had their own cutoff and k-meshes, with no correction. ε∞ and the Born charges are plain r²SCAN's. The spectrum is VASP's r²SCAN+U, with a U of 3 eV on La's 4f shell, in Dudarev's form. It is of independent electrons on a 2×2×2 mesh, with the empty bands raised by HSE06's shift from r²SCAN+U's levels. Tauc's line is fitted where α is 30,000 to 200,000 per cm, and no gap is given where it ends well below the cells' lowest transitions. The index is at 633 nm, from ε∞ in a finite field, with that spectrum's dispersion.", "check_against_measurements": {"summary": "Against measurements on dense films and bulk glasses of oxides and oxynitrides, this method's mean error, and its root-mean-square error in a change, were: density 1% low and 5% (45 cases); Young's modulus 18% low and 21% (29 cases); index 1% high and 3% (34 cases); dielectric constant κ 3% low and 37% (76 cases); Tauc gap 13% low and 23% (31 cases, and 1 with no value). Over amorphous materials of all sorts, they were 1% high and 2% for 50 bond lengths, and 1% high and 13% for 53 coordination numbers. No formation energy or thermal conductivity was compared. Those cases had no U on La, so the Tauc gap and the index with it haven't been compared with measurements.", "properties": {"density": {"bar": "met", "least_change_taken_as_resolved": "12%"}, "Young's modulus": {"bar": "missed, with an error in a change of 21% (23% among films), against a bar of 11% and 64% for predicting no change", "least_change_taken_as_resolved": "26%"}, "refractive index": {"bar": "missed, with an error in a change of 4.1% among films, against a bar of 3.5% and 19% for predicting no change", "least_change_taken_as_resolved": "7%"}, "dielectric constant κ": {"bar": "missed, with an error in a change of 37% (45% among films), against a bar of 15% and 90% for predicting no change", "least_change_taken_as_resolved": "57%"}, "Tauc gap": {"bar": "missed, with an error in a change of 23%, against a bar of 9% and 39% for predicting no change", "least_change_taken_as_resolved": "26%"}, "mean bond length": {"bar": "missed, with an error in a change of 2.7% among films, against a bar of 2% and 22% for predicting no change", "least_change_taken_as_resolved": "4%"}, "mean coordination number": {"bar": "missed, with an error in a change of 13% (15% among films), against a bar of 10% and 69% for predicting no change", "least_change_taken_as_resolved": "17%"}}}, "atoms_in_the_cell": {"Al": 7, "La": 2, "N": 23, "O": 37, "Si": 29}, "density_g_per_cm3": 2.923, "youngs_modulus_gpa": 124.89, "mean_coordination": 4.237, "mean_bond_length_angstrom": 1.786, "formation_energy_ev_per_atom": -2.227, "static_dielectric_constant": 7.119, "refractive_index": 1.744, "tauc_gap_ev": 5.035, "bulk_modulus_gpa": 93.057, "shear_modulus_gpa": 48.926, "electronic_dielectric_constant": 2.981, "hse06_gap_between_levels_at_gamma_ev": 4.263, "failures": [], "structure_from_the_learned_potential": {"cubic_cell_side_angstrom": 10.76, "positions_angstrom": {"Al": [[3.887, 3.936, 6.361], [3.572, 0.444, 4.105], [1.26, 1.661, 3.058], [4.02, 3.55, 0.591], [1.326, 3.046, 9.781], [3.894, 9.198, 8.911], [0.917, 8.072, 7.623]], "La": [[7.449, 8.025, 7.87], [6.789, 0.935, 2.799]], "N": [[4.217, 5.772, 6.449], [0.296, 7.19, 10.286], [3.947, 9.543, 4.792], [0.421, 3.185, 8.099], [0.368, 3.26, 2.666], [4.273, 4.212, 4.51], [8.42, 8.467, 10.635], [4.296, 7.039, 9.238], [4.187, 2.348, 7.249], [0.682, 4.45, 0.115], [1.904, 6.533, 7.491], [4.523, 6.936, 3.514], [7.977, 6.355, 6.127], [3.141, 2.734, 9.934], [10.714, 2.46, 5.174], [1.031, 0.217, 1.845], [8.527, 9.668, 2.596], [2.162, 6.306, 4.669], [5.07, 1.546, 4.551], [6.248, 8.297, 5.852], [6.216, 6.839, 0.996], [0.211, 9.653, 10.381], [8.645, 1.971, 3.823]], "O": [[3.648, 10.375, 2.469], [6.782, 1.995, 6.787], [5.049, 4.727, 10.617], [0.008, 8.118, 3.585], [2.363, 8.401, 2.91], [6.976, 6.378, 9.552], [2.945, 2.051, 3.343], [8.948, 3.964, 6.741], [8.564, 2.562, 8.758], [1.068, 9.14, 6.269], [3.968, 8.464, 7.223], [7.587, 0.141, 8.692], [2.621, 8.946, 0.558], [2.811, 4.173, 1.722], [5.498, 1.424, 9.628], [3.43, 0.143, 8.85], [9.586, 5.135, 9.04], [5.55, 8.89, 2.602], [5.309, 10.662, 6.737], [2.093, 8.68, 8.876], [6.867, 10.592, 0.565], [7.266, 6.976, 3.493], [9.228, 0.429, 0.597], [5.618, 9.42, 9.358], [8.991, 5.927, 0.606], [1.315, 1.027, 6.717], [9.928, 8.332, 8.206], [9.209, 4.676, 4.211], [8.667, 8.625, 5.042], [1.8, 0.276, 4.348], [10.658, 5.771, 6.011], [5.09, 2.784, 2.057], [1.992, 3.955, 6.181], [0.496, 1.664, 10.365], [0.954, 6.021, 2.296], [9.004, 0.871, 6.651], [10.225, 10.564, 4.753]], "Si": [[2.243, 9.827, 1.892], [5.954, 7.277, 2.603], [3.902, 5.872, 4.695], [9.878, 3.259, 3.811], [1.305, 7.119, 3.419], [4.35, 2.892, 3.528], [8.347, 9.864, 0.954], [7.949, 1.45, 7.762], [4.097, 8.652, 3.403], [7.454, 7.491, 5.035], [0.997, 10.578, 5.667], [7.728, 6.857, 0.214], [1.438, 8.472, 10.333], [3.618, 6.793, 7.68], [1.493, 5.645, 6.12], [6.322, 0.047, 9.758], [0.088, 0.397, 0.392], [3.961, 1.674, 8.914], [9.439, 1.293, 5.151], [0.919, 2.644, 6.599], [9.119, 5.245, 5.759], [9.936, 8.448, 9.848], [10.351, 5.611, 10.421], [5.317, 1.476, 6.3], [4.924, 9.219, 6.073], [9.587, 3.732, 8.215], [5.384, 6.224, 10.247], [9.534, 9.173, 3.821], [1.223, 4.464, 1.727]]}}, "structure_relaxed_by_dft": {"cubic_cell_side_angstrom": 10.764, "positions_angstrom": {"Al": [[3.882, 3.936, 6.357], [3.594, 0.436, 4.076], [1.308, 1.629, 2.985], [4.036, 3.546, 0.596], [1.322, 3.059, 9.804], [3.874, 9.224, 8.901], [0.901, 8.078, 7.591]], "La": [[7.407, 8.005, 7.875], [6.83, 1.024, 2.771]], "N": [[4.212, 5.772, 6.44], [0.29, 7.187, 10.3], [3.93, 9.539, 4.786], [0.418, 3.206, 8.134], [0.416, 3.245, 2.713], [4.246, 4.203, 4.508], [8.414, 8.46, 10.642], [4.302, 7.009, 9.242], [4.171, 2.353, 7.247], [0.675, 4.446, 0.147], [1.907, 6.549, 7.483], [4.524, 6.938, 3.508], [7.97, 6.378, 6.124], [3.137, 2.753, 9.943], [10.676, 2.494, 5.254], [1.026, 0.167, 1.829], [8.533, 9.696, 2.597], [2.155, 6.307, 4.671], [5.067, 1.56, 4.551], [6.27, 8.337, 5.83], [6.213, 6.83, 0.996], [0.219, 9.653, 10.34], [8.68, 1.977, 3.832]], "O": [[3.645, 10.323, 2.455], [6.766, 1.999, 6.815], [5.094, 4.693, 10.624], [0.01, 8.13, 3.576], [2.358, 8.371, 2.897], [6.988, 6.356, 9.564], [2.997, 2.01, 3.232], [8.944, 4.0, 6.774], [8.565, 2.557, 8.767], [1.081, 9.157, 6.25], [4.006, 8.459, 7.236], [7.567, 0.134, 8.706], [2.622, 8.909, 0.535], [2.834, 4.191, 1.725], [5.486, 1.429, 9.638], [3.41, 0.16, 8.857], [9.579, 5.141, 9.076], [5.574, 8.893, 2.603], [5.292, 10.671, 6.737], [2.099, 8.671, 8.848], [6.859, 10.604, 0.568], [7.285, 6.989, 3.484], [9.229, 0.413, 0.56], [5.588, 9.423, 9.381], [8.992, 5.923, 0.637], [1.305, 1.035, 6.737], [9.913, 8.296, 8.2], [9.22, 4.684, 4.222], [8.701, 8.639, 5.045], [1.814, 0.339, 4.349], [10.654, 5.799, 6.021], [5.124, 2.804, 2.045], [1.984, 3.964, 6.2], [0.519, 1.681, 10.424], [0.938, 6.011, 2.309], [8.969, 0.837, 6.655], [10.246, 10.589, 4.755]], "Si": [[2.237, 9.781, 1.871], [5.96, 7.274, 2.604], [3.889, 5.868, 4.684], [9.915, 3.266, 3.849], [1.295, 7.114, 3.427], [4.355, 2.896, 3.51], [8.34, 9.865, 0.955], [7.939, 1.443, 7.778], [4.105, 8.66, 3.386], [7.476, 7.52, 5.024], [1.014, 10.605, 5.66], [7.731, 6.848, 0.23], [1.438, 8.458, 10.303], [3.622, 6.789, 7.686], [1.486, 5.652, 6.125], [6.302, 0.047, 9.772], [0.091, 0.376, 0.373], [3.949, 1.692, 8.919], [9.442, 1.3, 5.178], [0.909, 2.659, 6.636], [9.117, 5.263, 5.769], [9.93, 8.442, 9.845], [10.355, 5.61, 10.455], [5.305, 1.481, 6.303], [4.921, 9.225, 6.063], [9.584, 3.744, 8.241], [5.39, 6.2, 10.251], [9.549, 9.195, 3.813], [1.236, 4.459, 1.751]]}}, "run_times": ["melt and quench on the learned potential PET-MAD-S 1.6 (with VASP's single points, to correct its pressure), 6 runs (98 to 103 atoms): 5,660 to 6,297 s each on 4 vCPUs (AMD EPYC).", "r²SCAN+rVV10 relaxation in VASP, 6 runs (98 to 103 atoms): 195 to 604 s each on 16 vCPUs (AMD EPYC, Intel Xeon).", "r²SCAN response to a field in VASP, 4 runs (98 to 103 atoms): 730 to 8,375 s each on 16 vCPUs (AMD EPYC, Intel Xeon).", "r²SCAN+rVV10 force constants in VASP, 4 runs (98 to 103 atoms): 400 to 810 s each on 16 vCPUs (AMD EPYC, Intel Xeon).", "r²SCAN+rVV10 elastic constants in VASP, 6 runs (98 to 103 atoms): 556 to 825 s each on 16 vCPUs (AMD EPYC, Intel Xeon).", "HSE06 levels in VASP, 4 runs (98 to 103 atoms): 77 to 194 s each on 16 vCPUs (AMD EPYC, Intel Xeon).", "r²SCAN+U levels in VASP, 4 runs (98 to 103 atoms): 104 to 137 s each on 4 vCPUs (AMD EPYC).", "r²SCAN+U optical spectrum in VASP, 4 runs (98 to 103 atoms): 373 to 550 s each on 16 vCPUs (AMD EPYC)."]}